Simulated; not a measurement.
{"title": "HBr breaking the Si–O back bond of (*O)₂SiF₂, on α-cristobalite SiO₂(101) with 4.9 single silanols per nm² (after 1 HF)", "sort": "cleavage of a back bond", "process": "chemical etching, by neutral molecules or atoms in a vacuum, with no ions, light or solvent", "equation": "(*O)₂SiF₂ + HBr(g) → (*O)SiBrF₂ + *OH", "notation": "A star marks an atom that is bound to the rest of the solid, a dot a dangling bond, and (g) one molecule or atom in the gas.", "surface": "α-cristobalite SiO₂(101) with 4.9 single silanols per nm². On the reacting Si atom, F took the place of OH. The surface had already been through (*O)₃SiF + HF(g) → (*O)₂SiF₂ + *OH. Each earlier step gave the lowest such product that a search found, whatever its barrier.", "molecules": ["HBr, hydrogen bromide"], "series": [{"series": "A molecule breaks one of a surface atom's bonds (the proton's relay: none; the surface: α-cristobalite SiO₂(101) with 4.9 single silanols per nm²; the site: 1; the bond: to *O (a back bond); the atom's end groups: F₂; the atom's bonds to the solid: 2; the earlier steps: 1 × HF)", "what_changes": "the etchant", "here": "HBr"}, {"series": "A molecule breaks one of a surface atom's bonds (the etchant: HBr; the proton's relay: none; the atom's end groups: F₂; the atom's bonds to the solid: 2; the earlier steps: 1 × HF; the kind of bond: one to the solid)", "what_changes": "the surface and its site", "here": "α-cristobalite SiO₂(101) with 4.9 single silanols per nm²; site 1; (*O)₂SiF₂; bond to *O (a back bond)"}, {"series": "A molecule breaks one of a surface atom's bonds (the etchant: HBr; the proton's relay: none; the surface: α-cristobalite SiO₂(101) with 4.9 single silanols per nm²; the site: 1; the atom's end groups at first: F; the kind of bond: one to the solid; the earlier steps' gas: HF)", "what_changes": "the number of earlier steps on that atom", "here": "1, (*O)₂SiF₂, bond to *O (a back bond)"}], "method": {"slab": "The slab was cut from the bulk crystal, with two sheets of tetrahedra. Its lowest layers are held at the bulk's places, and their cut bonds are capped with H. Its top was annealed with the learned potential PET-MAD-S 1.6, and r²SCAN+rVV10 then chose among several forms. For this record DFT relaxed all but the 40 held atoms of the slab's 113 (Si₃₂H₁₆O₆₃F₂), in a periodic cell of 12.86 by 12.86 Å at 99° (1.63 nm²) that is 22.5 Å high. The cell's sides and the held atoms' places were set beforehand, with our DFT code, another plane-wave PAW code.", "dft": "Plane-wave PAW DFT in VASP 6.6.1, with a cutoff of 500 eV, the Γ point alone, Gaussian smearing of 0.01 eV and a dipole correction. Each gas is one molecule in a box, at the same cutoff. The PAW datasets are VASP's Br_GW, F_GW_new, H_GW, O_GW_new and Si, whose projectors are applied in real space on slabs. Structures were converged on r²SCAN+rVV10's own forces, to 0.03 eV/Å unless a doubt says otherwise, by our optimiser, in which a learned potential only chooses the next point. A few later relaxations took BFGS steps instead. Each energy is then a single point from a fresh start, with its total moment held at a whole number. Where a closed shell on a slab had orbitals that polarise easily, or a narrow gap, a start with opposed moments was tried too, and a triplet if that won, if the gap was narrow or, in r²SCAN+rVV10, if one atom had filled and empty levels close together. A molecule with a small gap was tried at other total moments. Other methods began from r²SCAN+rVV10's moments, and on a slab kept an open shell's total. The lowest state is given, and that search can miss a lower one. The values in HSE06-D3(BJ), rev-vdW-DF2 and RPBE are such single points on r²SCAN+rVV10's structures, and not those methods' own minima or saddles. RPBE has no dispersion term, so can put a state that dispersion binds, as it does a large adsorbed molecule, far too high. Short launches in RPBE start each run, seed its spins, and print the charges of r²SCAN+rVV10's orbitals, which they then hold still. Their energies and forces, of which VASP can warn, aren't used. HSE06's exact exchange is on VASP's coarser grid (PRECFOCK = Fast), which by an estimate puts about 1% of such cases off by 0.02 to 0.05 eV, or over 10% of a small value.", "search": "Paths were searched with the potential PET-MAD (PET-MAD-S 1.6, learned from r²SCAN without spin), with D3(BJ) added. From 2 choices of reacting atoms it relaxed 179 poses with the bonds half made, tried to climb from 27 of them to saddles, and drove the bonds from 16 other starts, and found 18 paths, repeats included. 7 of the lowest paths were then tried in DFT. The record gives one that runs downhill from the gas if there is one, and otherwise the lowest, preferring those without side reactions. Each saddle has a negative curvature in DFT, and was followed down on both sides. A lower path, or another reaction altogether, may exist. Any barrier between the gas and the path's start wasn't searched for in DFT. Beside those counts, a second search from 40 new starts, with another learned potential, offered DFT two further paths. The path that is given came from it. The lowest product was also sought by a second search, from new starts. DFT also relaxed an adsorbed form that was built from a like step's. That gave the adsorbed complex.", "clusters": "A value “on a cluster” is the slab's in HSE06-D3(BJ), plus the named method's less HSE06-D3(BJ)'s on H5BrF2O2Si2, which is cut from each structure around the reacting atoms, with H on its 4 cut bonds. A gas is its own cluster. Those runs are PySCF's, all-electron and scalar-relativistic (X2C), with density fitting and no counterpoise correction. The functionals are in x2c-TZVPPall with added diffuse functions, and the VV10 and rVV10 terms are evaluated on densities that were converged without them. CCSD(T) is on restricted Hartree–Fock orbitals in x2c-TZVPPall, with a frozen core, and without the empty natural orbitals that MP2 and HSE06 hardly fill. MP2 adds those orbitals and the step to x2c-QZVPPall with diffuse functions, without extrapolating. Whatever the cluster leaves out, such as most of a molecule's binding by dispersion, stays the hybrid's. As a test of the cut, the change from r²SCAN+rVV10 to HSE06-D3(BJ) in the reaction energy differs by 0.00 eV between cluster and slab, or 2% of that value. In six steps of deposition, ωB97M-V's values on a cluster lay a mean 0.07 eV (6%) from its values on the whole slab in our DFT code, mostly binding more, and 0.19 eV (25%) for one adsorption.", "zero_point_terms": "They are harmonic, from the vibrations of 8 atoms at and around the reacting bonds, with all the others held. DFT's are from central differences of 0.03 Å, which soften the turning of an X–H, so that a free H₂'s or HF's reads up to about 200i cm⁻¹. "}, "known_errors": ["Where 17 saddles from the same search were set against experiments, mostly for small molecules on silicon and metals, r²SCAN+rVV10's energy from the gas was off by 0.38 eV on average (70% of their mean size), and too low in 16. Against seven measured activation energies of eliminations from silanes, halodisilanes and germanes in the gas, r²SCAN+rVV10 with zero-point terms was off by 0.18 eV on average (8%), and missed our mark on the changes between like reactions (0.28 eV off, or about 100% of their mean size). On those molecules ωB97M-V (7%) and CCSD(T) (5%) met our marks. The highest step of one atom's removal didn't predict the measured activation energies of eight whole etches of Si and SiO₂, and missed our mark. Three of those, all by halogens or their atoms, had a stage for which no path to a stable product was found, and the other five were off by 0.8 eV on average (about 80%). These checks, and any counts of repeated searches, are from calculations in our DFT code, another code. The quickest 26 of 28 steps that were searched afresh in both codes had the same sort of outcome, though in one a search found only a part of the path. Their r²SCAN+rVV10 barriers and other energies differed by a mean 0.018 eV (under 2%), and by at most 0.05 eV but for two reaction energies (0.13 and 0.28 eV), whose searches probably found different products. The other 2 weren't compared.", "In a random 44 steps with a whole barrier, a harder search from another seed moved that by a mean 0.04 eV (3%), and lowered no highest saddle by over 0.05 eV, but in two it found only a barrier 0.3 or 0.5 eV (5 or 48%) higher. Of eight with a partial or stray path, it lowered one by 1.05 eV (75% of those barriers' mean). Of 11 with no barrier, it gave a saddle in one. ", "Energies are electronic ones, extrapolated to no smearing, with no zero-point, thermal or entropy terms and no spin–orbit coupling. They hold for this slab and coverage, and the slab's size wasn't varied for this case.", "A surface that earlier steps prepared may not be in its lowest form. "], "reacting_bonds": {"mechanism_searched": "The reacting Si atom gains Br, and the O atom from which it parts gains H.", "site_and_mechanism": "directly", "bonds_to_form": ["Si81–Br114", "O85–H115"], "bonds_to_break": ["Br114–H115", "Si81–O85"]}, "outcome": "One saddle was found on the path.", "values": [{"quantity": "barrier", "definition": "The energy of the saddle less that of the adsorbed complex. The path itself starts 0.22 eV above the latter, and no barrier between those two was calculated.", "eV": {"r²SCAN+rVV10": 1.58, "CCSD(T) on a cluster": null, "HSE06-D3(BJ)": 1.59, "rev-vdW-DF2": 1.52, "RPBE": 1.6, "ωB97M-V on a cluster": null}, "agreement": "The slab's 3 methods with dispersion span 0.07 eV, or 4% of r²SCAN+rVV10's value.", "zero_point_term_to_add_eV": {"r²SCAN+rVV10": -0.01}}, {"quantity": "saddle's energy from the gas", "definition": "The energy of the saddle less that of the reactants apart. It's negative where the saddle lies below the gas's level.", "eV": {"r²SCAN+rVV10": 1.09, "CCSD(T) on a cluster": 1.33, "HSE06-D3(BJ)": 1.09, "rev-vdW-DF2": 1.05, "RPBE": 1.48, "ωB97M-V on a cluster": 1.21}, "agreement": "The slab's 3 methods with dispersion agree on the sign, and span 0.04 eV, or 4% of r²SCAN+rVV10's value. RPBE, without dispersion, has the same sign as r²SCAN+rVV10.", "zero_point_term_to_add_eV": {"r²SCAN+rVV10": 0.04}}, {"quantity": "reverse barrier", "definition": "The energy of the saddle less that of the path's end.", "eV": {"r²SCAN+rVV10": 0.84, "CCSD(T) on a cluster": 0.96, "HSE06-D3(BJ)": 0.85, "rev-vdW-DF2": 0.8, "RPBE": 0.73, "ωB97M-V on a cluster": 0.93}, "agreement": "The slab's 3 methods with dispersion span 0.05 eV, or 6% of r²SCAN+rVV10's value.", "zero_point_term_to_add_eV": {"r²SCAN+rVV10": -0.09}}, {"quantity": "adsorption energy", "definition": "The energy of the adsorbed complex less that of the reactants apart. It's negative where the gas binds, before it reacts. Only places near the reacting sites were searched.", "eV": {"r²SCAN+rVV10": -0.49, "CCSD(T) on a cluster": null, "HSE06-D3(BJ)": -0.5, "rev-vdW-DF2": -0.47, "RPBE": -0.12, "ωB97M-V on a cluster": null}, "agreement": "The slab's 3 methods with dispersion agree on the sign, and span 0.03 eV, or 6% of r²SCAN+rVV10's value. RPBE, without dispersion, has the same sign as r²SCAN+rVV10.", "zero_point_term_to_add_eV": {"r²SCAN+rVV10": 0.05}}, {"quantity": "reaction energy", "definition": "The energy of the path's end less that of the reactants apart. It's negative where the step releases energy. The product is the minimum in which this path ends, and may not be the lowest.", "eV": {"r²SCAN+rVV10": 0.25, "CCSD(T) on a cluster": 0.37, "HSE06-D3(BJ)": 0.24, "rev-vdW-DF2": 0.26, "RPBE": 0.75, "ωB97M-V on a cluster": 0.27}, "agreement": "The slab's 3 methods with dispersion agree on the sign, and span 0.02 eV, or 8% of r²SCAN+rVV10's value. RPBE, without dispersion, has the same sign as r²SCAN+rVV10.", "zero_point_term_to_add_eV": {"r²SCAN+rVV10": 0.13}}, {"quantity": "reaction energy to the lowest product found", "definition": "The same equation's energy, to the lowest product of a separate search over sites and conformers, which a learned potential proposed and DFT relaxed. No path to that product was calculated. This case's series take this value. Its route or site: directly. In it O78 is bonded to H115 and Si54; Si81 is bonded to F112, F111, O85 and Br114; Br114 is bonded to Si81; H115 is bonded to O78.", "eV": {"r²SCAN+rVV10": 0.1, "HSE06-D3(BJ)": 0.03, "rev-vdW-DF2": 0.08, "RPBE": 0.37}, "agreement": "The slab's 3 methods with dispersion agree on the sign, and span 0.07 eV. RPBE, without dispersion, has the same sign as r²SCAN+rVV10."}], "rate_constants": {"about": "log₁₀ of rates in s⁻¹ over one saddle at one site, by harmonic transition-state theory. Each takes its method's energies, and r²SCAN+rVV10's quantum vibrations of the atoms that the zero-point terms cover, with those under 50 cm⁻¹ raised to that. The spread is that of the methods with dispersion. It isn't the whole error, since tunnelling, other paths, anharmonic motion and the other atoms' entropy are left out. None is given where a barrier is too low for the theory, or from a molecule that the method binds by under 3kT. They haven't been checked against measurements, and aren't rates of growth or etching.", "tables": [{"of": "From the gas over the saddle. It's for a free site and an ideal gas at 1 Torr, and holds while adsorbed molecules mostly desorb again. None is given where they would mostly fill the site.", "rates": [{"celsius": 25, "log10_per_second": {"r²SCAN+rVV10": -17.2, "CCSD(T) on a cluster": -21.3, "HSE06-D3(BJ)": -17.2, "rev-vdW-DF2": -16.6, "RPBE": -23.8, "ωB97M-V on a cluster": -19.2}, "spread_in_decades": 4.7}, {"celsius": 250, "log10_per_second": {"r²SCAN+rVV10": -9.1, "CCSD(T) on a cluster": -11.4, "HSE06-D3(BJ)": -9.0, "rev-vdW-DF2": -8.7, "RPBE": -12.8, "ωB97M-V on a cluster": -10.2}, "spread_in_decades": 2.7}, {"celsius": 600, "log10_per_second": {"r²SCAN+rVV10": -4.6, "CCSD(T) on a cluster": -6.0, "HSE06-D3(BJ)": -4.6, "rev-vdW-DF2": -4.4, "RPBE": -6.9, "ωB97M-V on a cluster": -5.3}, "spread_in_decades": 1.6}]}, {"of": "From the adsorbed complex over the saddle. The molecule can desorb instead, so this doesn't rank gases by how readily they react.", "rates": [{"celsius": 25, "log10_per_second": {"r²SCAN+rVV10": -14.6, "HSE06-D3(BJ)": -14.8, "rev-vdW-DF2": -13.7, "RPBE": null}, "spread_in_decades": 1.1}, {"celsius": 250, "log10_per_second": {"r²SCAN+rVV10": -3.3, "HSE06-D3(BJ)": -3.4, "rev-vdW-DF2": -2.8, "RPBE": null}, "spread_in_decades": 0.6}, {"celsius": 600, "log10_per_second": {"r²SCAN+rVV10": 2.7, "HSE06-D3(BJ)": 2.7, "rev-vdW-DF2": 3.0, "RPBE": null}, "spread_in_decades": 0.3}]}, {"of": "Backwards from the path's end over the saddle.", "rates": [{"celsius": 25, "log10_per_second": {"r²SCAN+rVV10": -0.6, "CCSD(T) on a cluster": -2.6, "HSE06-D3(BJ)": -0.7, "rev-vdW-DF2": 0.2, "RPBE": 1.3, "ωB97M-V on a cluster": -2.1}, "spread_in_decades": 2.8}, {"celsius": 250, "log10_per_second": {"r²SCAN+rVV10": 4.9, "CCSD(T) on a cluster": 3.7, "HSE06-D3(BJ)": 4.8, "rev-vdW-DF2": 5.3, "RPBE": 5.9, "ωB97M-V on a cluster": 4.0}, "spread_in_decades": 1.6}, {"celsius": 600, "log10_per_second": {"r²SCAN+rVV10": 7.7, "CCSD(T) on a cluster": 7.1, "HSE06-D3(BJ)": 7.7, "rev-vdW-DF2": 8.0, "RPBE": 8.4, "ωB97M-V on a cluster": 7.2}, "spread_in_decades": 0.9}]}]}, "notes": ["CCSD(T) on a cluster gave no energy for the adsorbed complex. That calculation wasn't run.", "ωB97M-V on a cluster gave no energy for the adsorbed complex. That calculation wasn't run."], "states": {"about": "All of these are r²SCAN+rVV10's, unless a key names another method. An atom's number is its place in the cell, and a bonded neighbour is any atom within about 1.3 times the sum of the covalent radii, which at a saddle can be a mere contact. Energies count from the surface before the step, with any arriving gas far away. An imaginary wavenumber is from DFT's curvature along a direction that the optimiser's model gave, so its size is roughly a lower limit. Stiff vibrations are the harmonic ones above 1300 cm⁻¹, of the atoms around the reacting bonds alone. A slab's gap and edges are those of the whole thin slab at its k-points, surface states and underside included, so they aren't the material's own. Where a molecule has no bound empty level, its LUMO is a state of its box. The dipole is the whole cell's, and is positive where its positive end is on top. Bader's charges are from VASP's smooth valence density, in basins that critic2 found, and in tests lay up to 0.23 e from those of our DFT code (about 6% of Si's, and 10% of H's). ", "in_order": [{"state": "the surface before the step", "is": "a minimum", "lengths_Å": {"Si81–O85": 1.6}, "bonded_neighbours_Å": {"Si81": "F112 1.57, F111 1.58, O85 1.60, O78 1.60", "O85": "Si81 1.60, Si61 1.61"}, "bader_charges_e": {"Si81": 3.28, "O85": -1.62}, "gap_eV": {"r²SCAN+rVV10": 6.61, "HSE06-D3(BJ)": 7.72}, "band_edges_from_the_vacuum_eV": {"r²SCAN+rVV10": {"highest_filled": -8.2, "lowest_empty": -1.59}, "HSE06-D3(BJ)": {"highest_filled": -9.14, "lowest_empty": -1.41}}, "dipole_e_Å": -0.17, "angles_deg": {"Si81–O85–Si61": 159}}, {"state": "the arriving gas", "is": "a molecule of HBr", "lengths_Å": {"Br114–H115": 1.42}, "stiff_vibrations_per_cm": [2650], "bonded_neighbours_Å": {"Br114": "H115 1.42", "H115": "Br114 1.42"}, "bader_charges_e": {"Br114": -0.13, "H115": 0.13}, "homo_lumo_gap_eV": {"r²SCAN+rVV10": 6.77, "HSE06-D3(BJ)": 7.31}}, {"state": "the adsorbed complex", "is": "a minimum off the path, the lowest that was found with the gas whole, which may lie at another site", "energy_eV": -0.49, "lengths_Å": {"Br114–H115": 1.46, "H115–O97": 1.76, "Br114–H102": 2.42}, "stiff_vibrations_per_cm": [2187], "bonded_neighbours_Å": {"O97": "H101 0.97, Si73 1.64", "H102": "O98 0.97", "Br114": "H115 1.46", "H115": "Br114 1.46"}, "bader_charges_e": {"O97": -1.48, "H102": 0.64, "Br114": -0.27, "H115": 0.27, "sum over the atoms from the gas": 0.0}, "gap_eV": {"r²SCAN+rVV10": 5.93, "HSE06-D3(BJ)": 6.72}, "dipole_e_Å": -0.38}, {"state": "the path's start", "is": "a minimum", "energy_eV": -0.27, "lengths_Å": {"Si81–Br114": 4.24, "O85–H115": 2.55, "Br114–H115": 1.43, "Si81–O85": 1.6}}, {"state": "the saddle", "is": "a saddle", "energy_eV": 1.09, "lengths_Å": {"Si81–Br114": 2.69, "O85–H115": 1.1, "Br114–H115": 1.81, "Si81–O85": 1.76}, "angles_deg": {"H115–Br114–Si81": 53, "O85–Si81–Br114": 73, "Br114–H115–O85": 140, "Si81–O85–H115": 95}, "stiff_vibrations_per_cm": [1815], "bonded_neighbours_Å": {"Si81": "F111 1.59, F112 1.60, O78 1.63, O85 1.76, Br114 2.69", "O85": "H115 1.10, Si61 1.69, Si81 1.76", "Br114": "H115 1.81, Si81 2.69", "H115": "O85 1.10, Br114 1.81"}, "bader_charges_e": {"Si81": 3.21, "O85": -1.55, "Br114": -0.59, "H115": 0.58, "sum over the atoms from the gas": -0.01}, "gap_eV": {"r²SCAN+rVV10": 5.15, "HSE06-D3(BJ)": 5.92}, "dipole_e_Å": -0.47}, {"state": "the path's end", "is": "a minimum", "energy_eV": 0.25, "lengths_Å": {"Si81–Br114": 2.18, "O85–H115": 0.96, "Br114–H115": 2.82, "Si81–O85": 2.83}, "stiff_vibrations_per_cm": [3776], "bonded_neighbours_Å": {"Si81": "F111 1.57, F112 1.60, O78 1.60, Br114 2.18", "O85": "H115 0.96, Si61 1.63", "Br114": "Si81 2.18", "H115": "O85 0.96"}, "bader_charges_e": {"Si81": 3.14, "O85": -1.45, "Br114": -0.67, "H115": 0.66, "sum over the atoms from the gas": -0.01}, "gap_eV": {"r²SCAN+rVV10": 6.29, "HSE06-D3(BJ)": 7.16}, "dipole_e_Å": 0.06}]}, "structures": {"about": "Positions in Å of the reacting groups and the atoms that hold them, with the vacuum along +z. The minima and saddles are r²SCAN+rVV10's. The slab is periodic in its plane, so two bonded atoms may be printed a cell apart.", "the path's start": "Si61 7.34 14.13 11.82; O78 3.67 13.36 12.43; Si81 4.85 13.21 13.49; O85 6.30 13.52 12.90; F111 4.54 14.25 14.64; F112 4.84 11.81 14.19; Br114 8.45 12.18 15.47; H115 7.88 11.97 14.18", "the saddle": "Si61 7.39 14.15 11.82; O78 3.95 13.53 12.29; Si81 4.79 13.00 13.57; O85 6.40 13.42 12.97; F111 4.48 14.08 14.68; F112 3.97 11.68 13.93; Br114 6.59 11.86 15.22; H115 6.94 12.88 13.77", "the path's end": "Si61 7.49 14.03 11.82; O78 3.60 13.21 12.53; Si81 4.04 13.23 14.07; O85 6.53 13.09 12.75; F111 4.93 14.48 14.41; F112 2.76 13.46 15.00; Br114 4.87 11.38 14.85; H115 6.98 12.47 13.32"}, "run_times": ["search for the lowest product with the learned potential PET-MAD and D3(BJ), 2 runs (113 to 115 atoms): 474 to 559 s each on 16 vCPUs (AMD EPYC).", "relaxations with the learned potential PET-MAD and D3(BJ) (113 atoms): 510 s on 8 vCPUs (AMD EPYC).", "search for the step's paths with the learned potential PET-MAD and D3(BJ) (115 atoms): 5,048 s on 16 vCPUs (AMD EPYC).", "starts for a second search with the learned potential PET-MAD and D3(BJ) (115 atoms): 829 s on 8 vCPUs (AMD EPYC).", "searches for saddles and their ends with a learned potential, and not DFT (115 atoms): 100 s on one shared H100.", "single points on a second search's paths with the learned potential PET-MAD and D3(BJ) (115 atoms): 169 s on 4 vCPUs (AMD EPYC).", "first guesses at the step's saddles with the learned potential PET-MAD and D3(BJ) (115 atoms): 611 s on 16 vCPUs (AMD EPYC).", "relaxations with a learned potential, and not DFT (115 atoms): 25 s on one shared H100.", "checks of the proposed structures with the learned potential PET-MAD and D3(BJ) (115 atoms): 35 s on 8 vCPUs (Intel Xeon).", "single points of a molecule or a capped cluster in HSE06-D3(BJ), ωB97M-V, r²SCAN+rVV10, in a triple-zeta basis, in PySCF, 4 runs (2 to 12 atoms): 10 to 94 s each on 8 vCPUs (AMD EPYC, Intel Xeon).", "CCSD(T) of a molecule or a capped cluster in a triple-zeta basis, with MP2 in a quadruple-zeta one, in PySCF, 2 runs (2 to 10 atoms): 9 to 132 s each on 8 vCPUs (AMD EPYC).", "CCSD(T) of a molecule or a capped cluster in a triple-zeta basis, with MP2 in a quadruple-zeta one, in PySCF, 2 runs (12 atoms): 221 to 330 s each on 16 vCPUs (AMD EPYC)."]}